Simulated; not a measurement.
{"formula": "Hf2Cu", "space_group": "C2/m", "property": "electric field gradients and quadrupole couplings", "method": {"name": "r²SCAN", "program": "dft", "known_error": "In our tests on 74 crystals, 83 quadrupole couplings of various elements lay typically 10% from the measured ones, and within 25% four times in five, though small ones can be far off."}, "notes": ["The gradients are for atoms at rest. Vzz is the tensor's principal value of largest size. A coupling is the size of eQVzz/h, for the isotope's tabulated quadrupole moment Q (Stone, IAEA, INDC(NDS)-0833, 2021). A site's number counts its element's sites in the structure's order.", "Spin–orbit coupling is left out, which can move the gradients at and beside Hf. In our tests it moved some heavy elements' by next to nothing, and Bi's in Bi₂Se₃ by over half."], "caution": "Some of these results are doubtful; see the notes after them.", "structure": {"cell": {"a": 10.597, "b": 3.228, "c": 7.963, "beta": 124.33}, "sites": [["Hf", "4i", 0.0756, 0, 0.3392], ["Hf", "4i", 0.341, 0, 0.9383], ["Cu", "4i", 0.3672, 0, 0.3478]], "relaxed_in": "r²SCAN", "starting_structure": "a guess, made by putting other elements into another crystal's structure, and relaxing or resizing it with learned potentials"}, "values": {"sites": {"Hf1": {"Vzz_1e21_V_per_m2": -5.81, "asymmetry": 0.31, "isotope": "177Hf", "quadrupole_coupling_size_MHz": 473, "highest_NQR_line_MHz": 100}, "Hf2": {"Vzz_1e21_V_per_m2": 9.76, "asymmetry": 0.05, "isotope": "177Hf", "quadrupole_coupling_size_MHz": 796, "highest_NQR_line_MHz": 170}, "Cu": {"Vzz_1e21_V_per_m2": 6.12, "asymmetry": 0.51, "Vzz_axis": "along b", "isotope": "63Cu", "quadrupole_coupling_size_MHz": 32.6, "highest_NQR_line_MHz": 17.0}}}, "ground_state": {"method": "r²SCAN", "program": "dft", "energy_above_hull_meV_per_atom": 72, "magnetic_order": "none"}, "notes_on_the_results": {"notes": ["By Löwdin's projections, Cu's d orbitals hold 9.60 electrons, and dxy + dx²−y² − (dxz + dyz)/2 − dz² is −0.02, with z along the axis of Vzz. These counts move charge from anions to cations, so they compare only between sites with like neighbours, and to about 0.03 electron. A positive imbalance makes Vzz more positive, but uneven p orbitals, which aren't counted, often outweigh it.", "At Hf1 and Hf2, a coarser mesh of k-points may change the gradient by up to a quarter, or by 0.04 × 10²¹ V/m² where it is small.", "The remaining notes are on the crystal's structure and ground state.", "The crystal lies 72 meV per atom above another structure of this formula, a measured one (COD 1524980) in space group I4/mmm."]}, "run_times": {"this_property": ["r²SCAN single point with electric field gradients, 2 runs (6 atoms): 24 s (3,888 k-points) and 30 s (1,600 k-points) on 16 vCPUs.", "r²SCAN single point (6 atoms, 882 k-points): 82 s on 4 vCPUs (Intel Xeon).", "Together these used 20 vCPU-minutes."]}}